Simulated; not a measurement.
{"formula": "MnNbCl6", "space_group": "C2/c", "property": "magnetic ordering temperature, exchange couplings and magnons", "method": {"name": "r²SCAN+U+rVV10 (U = 1.7 eV on Mn) fit to collinear orders' energies, with a classical Monte Carlo", "program": "The DFT code and UppASD 6.0.2", "known_error": "On oxides and fluorides with a U it was mostly too low, and came within a quarter of the measured ordering temperature for 7 of 9 in our first test but only 1 of 11 in a second, where it gave 0.1 to 2 times the measured one, and it was far too high for a ferromagnetic iodide."}, "notes": ["These values belong to the calculated collinear order, which may well not be the real one, and another order would have others.", "The couplings are from the energies of collinear orders, with the relaxed crystal held. 23 runs were made, in cells of up to 64 atoms. The k-meshes have 27 to 36 points.", "The Curie–Weiss temperature is much rougher than an ordering temperature, and can have the wrong sign where couplings compete.", "A coupling's neighbours are the number of such pairs that an atom of its first site has, on average.", "With a U the couplings and magnons may still be too strong. Classical spins order too low, which can hide that in the temperature.", "The remaining notes are on the crystal's structure and ground state.", "r²SCAN+U+rVV10 can choose the wrong magnetic order, or give one to a crystal that really has none."], "caution": "Some of these results are doubtful; see the notes after them.", "structure": {"cell": {"a": 6.21, "b": 11.044, "c": 11.578, "beta": 90.46}, "sites": [["Mn", "4e", 0, 0.0093, 0.25], ["Nb", "4e", 0, 0.3305, 0.25], ["Cl", "8f", 0.1512, 0.1747, 0.1276], ["Cl", "8f", 0.1698, 0.488, 0.1296], ["Cl", "8f", 0.1871, 0.1596, 0.6291]], "relaxed_in": "r²SCAN+U+rVV10 (U = 1.7 eV on Mn)", "starting_structure": "a calculated one, made by putting other elements into a structure from the Materials Project or the Crystallography Open Database and relaxing it with the learned potential PET-OMat"}, "values": {"curie_temperature_K": null, "mean_field_temperature_K": null, "curie_weiss_temperature_K": -9.1, "model_keeps_the_order": null, "magnon_bandwidth_meV": null, "mean_spins_with_what_they_induce_μB": {"Mn": 5.0, "Nb": 1.0}, "chief_couplings": [{"pair": "Mn–Nb", "distance_Å": 3.55, "neighbours": 1, "spins": "opposed", "J_meV": -7.93}, {"pair": "Mn–Nb", "distance_Å": 3.68, "neighbours": 1, "spins": "opposed", "J_meV": 0.48}, {"pair": "Mn–Nb", "distance_Å": 3.68, "neighbours": 1, "spins": "opposed", "J_meV": 0.46}, {"pair": "Mn–Nb", "distance_Å": 6.78, "neighbours": 1, "spins": "opposed", "J_meV": 0.18}, {"pair": "Nb–Nb", "distance_Å": 6.34, "neighbours": 2, "spins": "parallel", "J_meV": 1.75}, {"pair": "Nb–Nb", "distance_Å": 6.34, "neighbours": 2, "spins": "parallel", "J_meV": 1.64}]}, "ground_state": {"method": "r²SCAN+U+rVV10", "program": "dft", "energy_above_hull_meV_per_atom": 41, "magnetic_order": "ferrimagnetic"}, "notes_on_the_results": {"notes": ["They are fitted to E = −Σ J e·e over pairs of unit vectors, so a positive J favours parallel spins. There are 16 couplings, out to 6.8 Å, which take in those of longer bonds. Of the couplings, 10 are too small to tell from none, and taken as none. The fit has no separate term for 3 bonds within that reach, the shortest at 6.83 Å, so their couplings are either missing or taken in by others. The fit misses the energies by 0.15 meV per spin, where those energies span 11 meV per spin. So large a misfit could hide weak couplings that matter, so the results are rough.", "All of one atom's couplings add up to: Mn +6.81, Nb +13.6 meV. In such a sum each counts as positive where it favours this order. In the model, parallel spins lie 6.8 meV per spin above this order, with the structure held.", "Cooled in UppASD, the model ends in a spiral or canted state, 0.17 meV per spin below this order. That gain is 3.3% of the cooled state's energy. In that state the Mn–Nb pairs at 6.78 Å that are opposed in this order have a mean cosine of +1.00. The gain is under twice what the fit misses its own energies by, so it doesn't show which state is really lower.", "In a classical Monte Carlo (UppASD) the cooled state orders at 11 K, against 44 K in mean field. Since that state isn't the collinear order that was calculated, neither of its temperatures is given as a value. In one direction its order has next to no stiffness, since its layers or chains are hardly coupled or since couplings cancel, and a lone layer or chain of such spins never quite orders. So the Monte Carlo's figure is only an estimate: the temperature at which the order spreads across the finite sample that was simulated, or across one of its layers. Whether and where the real crystal orders would depend on its anisotropy and on quantum fluctuations, which are left out. In a ferrimagnet the Curie–Weiss temperature describes only the susceptibility far above the transition, and says little about the transition itself.", "With the same couplings, quantum spins that all had one S would have mean-field and Curie–Weiss temperatures (S + 1)/S times as large as these classical ones. But the model's moments differ in size, and if the real spins do too, no such factor holds.", "The remaining notes are on the crystal's structure and ground state.", "The crystal's relaxation began in space group P-31c with 16 atoms in the primitive cell, and didn't keep that symmetry.", "The crystal has moments on Nb, which has no U, and in our tests on such compounds the gap in r²SCAN+U+rVV10 was typically a third of HSE06's."]}, "run_times": {"this_property": ["r²SCAN+U+rVV10 single point, 23 runs (spin-polarised): from 37 s to 3.9 min (both of those: 32 atoms, 36 k-points) on 16 vCPUs (Intel Xeon), summing to 47 min.", "UppASD, classical Heisenberg Monte Carlo temperature scan with the model's ground state (8 spins and 24 couplings per cell, supercells of some thousands of spins): 37 s on 16 vCPUs (AMD EPYC).", "Together these used 13 vCPU-hours."]}}